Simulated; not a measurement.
{"formula": "AuScOSe", "space_group": "P222_1", "property": "spin–orbit splittings at the band edges", "method": {"name": "r²SCAN with spin–orbit coupling", "program": "dft", "known_error": "In our tests on 11 semiconductors with no atom heavier than tellurium, r²SCAN's split-off energies were typically 5% under the measured ones (in Carrier and Wei, arXiv:cond-mat/0403409), while its gaps are usually too narrow, and its spin splittings have had only one test against measurement (Sakano et al., arXiv:1205.3005)."}, "notes": ["The bands, and so the gap, were made self-consistent with spin–orbit coupling, with no atom moved.", "Coordinates of k are in the reciprocal axes of the conventional cell.", "The remaining notes are on the crystal's structure and ground state.", "In our tests on compounds of Rh, Ir, Pd, Pt or Au with oxygen or a halogen, the gap in r²SCAN was typically 30 to 50% narrower than HSE06's, which may itself be too wide."], "values": {"r²SCAN_gap_without_the_coupling_eV": 1.58, "r²SCAN_gap_with_the_coupling_eV": 1.53, "valence_top_at": "near k = (0.5, 0, 0.46)", "conduction_bottom_at": "near k = (0, 0.33, 0)", "valence_spin_splitting_meV": 14, "conduction_spin_splitting_meV": 13, "conduction_spin_splitting_coefficient_α_eV_Å": 0.08}, "structure": {"cell": {"a": 5.471, "b": 10.608, "c": 5.463}, "sites": [["Au", "2a", 0.333, 0, 0], ["Au", "2c", 0, 0.2347, 0.25], ["Sc", "2c", 0, 0.5842, 0.25], ["Sc", "2d", 0.5, 0.4145, 0.25], ["O", "2b", 0.2469, 0.5, 0], ["O", "2b", 0.7471, 0.5, 0], ["Se", "4e", 0.3123, 0.2266, 0.9472]], "relaxed_in": "r²SCAN", "starting_structure": "a calculated one from the Open Quantum Materials Database"}, "ground_state": {"method": "r²SCAN", "program": "dft", "energy_above_hull_meV_per_atom": 104, "magnetic_order": "none"}, "notes_on_the_results": {"notes": ["Without the coupling, neither edge is a threefold level that lies clear of the other bands, so no split-off energy is given.", "Spins at the valence edge: the band's two branches lie 14 meV apart. The edge lies 0.048 Å⁻¹ from the zone-boundary point k = (0.5, 0, 0.5), where time reversal makes them meet, and 22 meV higher than the band there. That is more than the splitting, so the edge has been moved by something else, and no linear coefficient describes it.", "Spins at the conduction edge: the band's two branches lie 13 meV apart. The edge lies 0.099 Å⁻¹ from the zone-boundary point k = (0, 0.5, 0), where time reversal makes them meet, and 1.1 meV lower than the band there. Near that point they part by 2αk, with a linear coefficient α of 0.08 eV Å along [0 1 0], 0.05 along [1 0 0], and next to nothing at right angles to both. The spins point towards the point or away from it, in a radial pattern. Their component along any one axis makes up at most 69% of their squared length, with each direction of k weighted by its splitting squared. Rashba's pattern makes up 0% of the spins' squared length, with the same weights.", "The remaining notes are on the crystal's structure and ground state.", "The crystal's relaxation began in space group P2_1 with 16 atoms in the primitive cell, and ended within 0.03 Å of the higher symmetry of space group P222_1."]}, "run_times": {"this_property": ["r²SCAN+SOC single point with band energies (16 atoms, 36 k-points, with a search for the band edges over many further k-points): 1.8 min on 16 vCPUs (AMD EPYC)."]}}